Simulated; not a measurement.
{"formula": "Pd3Ga", "space_group": "P4/mbm", "property": "optical response and colour of a metal", "method": {"name": "r²SCAN", "program": "dft", "known_error": "In our tests on 21 metals, its reflectance near 633 nm missed the measured one by 4 percentage points in the median, but by 19 to 28 in copper, TiN and AuAl₂, and in an earlier test by 38 in VN."}, "notes": ["The spectrum is that of independent particles, without local fields or spin–orbit coupling. The free electrons' damping isn't calculated, but taken as 0.1 eV. The transitions between bands are smeared by 0.1 eV, and their lifetimes, which would smooth peaks and dips, are left out.", "A reflectance is a flat surface's at normal incidence, and the colour is that of its mirror reflection in daylight. They and ε are means over polarisations. The film is free-standing and has that mean ε, and the sunlight is AM1.5G. The sphere is far smaller than the wavelength, and a value for a range is a mean over photon energy.", "The lowest plasmon is taken as the first energy at which ε₁ rises through zero with an ε₂ under 2, or under 5 if that zero is sharp."], "structure": {"cell": {"a": 5.371, "c": 4.096}, "sites": [["Pd", "2a", 0, 0, 0], ["Pd", "4h", 0.1918, 0.6918, 0.5], ["Ga", "2d", 0, 0.5, 0]], "relaxed_in": "r²SCAN", "starting_structure": "a guess, made by putting other elements into another crystal's structure, and relaxing or resizing it with learned potentials"}, "values": {"unscreened_plasma_energy_of_free_electrons_eV": 4.54, "least_unscreened_plasma_energy_over_polarisations_eV": 4.45, "polarisation_of_plasmon_and_onset": "none, as they are those of the mean ε", "lowest_plasmon_eV": null, "interband_onset_eV": null, "reflectance_percent": {"450 nm": 53, "550 nm": 56, "633 nm": 59, "650 nm": 59}, "permittivity_at_633_nm": {"ε1": -4.4, "ε2": 20}, "interband_ε2": {"0.5 eV": 34, "0.75 eV": 37, "1 eV": 42, "1.25 eV": 39, "1.5 eV": 31, "2 eV": 19, "3 eV": 13, "5 eV": 7.0}, "plasmonic_quality_−ε1/ε2_at_633_nm": 0.22, "colour_CIELAB": {"L*": 80, "a*": 0, "b*": 3, "C*": 3}, "sunlight_absorbed_by_an_opaque_piece_percent": 39, "daylight_through_a_10_nm_film_percent": 23, "width_of_hyperbolic_range_eV": 0.0, "absorption_of_a_small_sphere_in_water_um2_per_um3": {"400 to 700 nm": 17, "700 to 1350 nm": 4.2}, "mean_interband_ε2_from_800_to_2500_nm": 37}, "ground_state": {"method": "r²SCAN", "program": "dft", "energy_above_hull_meV_per_atom": 14, "magnetic_order": "none"}, "notes_on_the_results": {"notes": ["The free electrons' plasma energy is 4.54 eV (4.5 across c and 4.7 along c). The mean ε₁ first rises through zero at 0.76 eV, but with an ε₂ of 41 that is too damped to count as a plasmon. The mean ε has no plasmon up to 24 eV.", "Up to 8 eV, the mean ε₂ of the transitions between bands has a local peak of 42 at 1.0 eV. It is already over 1 at 0.3 eV, the lowest energy that is looked at, so no onset is given.", "At 633 nm, depending on the polarisation, it reflects 60% across c and 57% along c, a contrast of 3 points.", "The absorption of a small sphere of it in water has no strong, clear peak between 0.5 and 5 eV, but rises to 71 μm² per μm³ by 5 eV. The sphere's plasmon needs ε₁ near −3.5 and a small ε₂.", "From 6.87 eV to 7.73 eV, ε₁ is negative for one polarisation and positive for another, and that is the widest of several such stretches. But to count as hyperbolic it has to be larger in size than ε₂ in both, and no such range is 0.05 eV wide. Within that stretch it comes nearest at 7.08 eV, where ε is −0.46 + 4.0i across c and 0.32 + 3.6i along c."]}, "run_times": {"this_property": ["r²SCAN single point with independent-particle optics (8 atoms, 504 k-points, 252-point k-mesh for the optics, 136 bands, k·p interpolation between the k-points): 91 s on 4 vCPUs (AMD EPYC)."]}}